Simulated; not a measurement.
{"material": "amorphous SiO₂/largely crystalline HfO₂ with an oxide layer of 50% B and 50% Sr", "family": "dipole layers between amorphous silica and largely crystalline hafnia", "design": {"dopant": "B", "codopant": "Sr", "share": 50}, "added_cations_1e14_per_cm2": {"B": 3.63, "Sr": 3.63}, "method": "Learned potentials made this structure. NEP89 quenched the two films, and PET-MAD relaxed them, and then, with every mass set to 25 u, melted the middle of the stack at 5000 K, held it at 3200 K for 4.5 ps, cooled it to 1400 K in 9 ps and then to 100 K, and relaxed it. r²SCAN at 500 eV (PAW, Γ point, dipole correction) then relaxed it for up to 12 steps, towards 0.12 eV/Å. Atoms tagged 0 stayed where the potentials put them, and those tagged 2 moved as one body. The undoped stacks' and crystalline oxides' values were calculated beforehand in the DFT code, with the same PAW files. A threshold shift is the vacuum step of a blank, which is the same stack with a layer of HfO₂, less this stack's.", "check_against_measurements": "This method missed its check: for six elements, differences between mean shifts were 0.32 V off, where 0.25 was allowed and predicting no change gives 0.44. That supports a large change's direction, and not its size. The other quantities are unchecked. No measured shift was compared for B. Measured with Sr alone, in other stacks: the most negative of five caps of unknown dose (Kirsch et al., Applied Physics Letters, 2008), whose shifts were 0.25 to 0.6 V in size (Sivasubramani et al., VLSI Symposium 2007).", "limits": "There is no silicon channel, gate metal or fixed charge, and the layer was put at the interface by hand. The potentials have no explicit long-range electrostatics. PET-MAD's energies favour large dipoles more than r²SCAN's do, so it probably exaggerates differences between layers. The slab's free faces can set its gap. The melt's height is fixed by an assumed volume for each oxide, which the added thickness mostly repeats.", "note": "This is one small glass. Its step scatters from glass to glass by 0.6 to 1.2 V, depending on the layer, so only the mean of many is a prediction. A state's shares are as the DFT code divides it among the atoms, and another division would give other shares.", "zero_of_the_shifts": "The blank only adds HfO₂ to HfO₂, which should shift nothing, yet its vacuum step lies 0.26 ± 0.05 V from that of the stack with no layer, for an unknown cause. So the zero of these shifts is unsure by about that much, and those from the blank were mostly more negative than the measured ones.", "threshold_shift_of_all_cells_V": {"mean": -0.779, "standard_error": 0.09, "cells": 127, "mean_from_the_stack_with_no_layer": -0.516}, "r2SCAN": {"vacuum_step_hafnia_less_silica_eV": -0.969, "slab_gap_eV": 3.797, "highest_filled_state_shares": {"O": 0.93, "Si": 0.0, "Hf": 0.06, "Sr": 0.01, "B": 0.0}, "lowest_empty_state_shares": {"O": 0.43, "Si": 0.0, "Hf": 0.57, "Sr": 0.0, "B": 0.0}, "threshold_shift_V": -0.808, "largest_force_left_eV_per_angstrom": 0.099, "dopants": {"B": {"effective_coordination_number": 2.98, "oxygen_bond_angstrom": 1.372, "share_of_its_oxygens_on_Si": 0.27, "share_of_its_oxygens_on_Hf": 0.64}, "Sr": {"effective_coordination_number": 4.95, "oxygen_bond_angstrom": 2.52, "share_of_its_oxygens_on_Si": 0.26, "share_of_its_oxygens_on_Hf": 0.79}}, "Si_O_Si_bridges": 43, "oxygens_on_one_Si": 10, "O_O_bonds": 0}, "structure_from_the_learned_potentials": {"cell_angstrom": [10.5, 10.5, 29.0], "elements": "O O Si O Si Si Si O O O O Si O O O O O O O Si O Si O Si O Si Si O O Si O Si O O O O O Si O O Si O Si Si O O Si O O O O Si Si O O O Si O Si O O O O O O O O Si O Si Si O O O O O Hf O O Hf Hf Hf O O Hf O O O O O Hf O O Hf Hf Hf Hf O O O O O Hf O Hf O O O Hf O O O O O O O Hf Hf Hf Hf Hf O Hf Hf O O O O O O Hf O O Hf O O O Hf O O Hf O O O Sr Sr B Sr B O O B O O B O O O O O Sr O", "tags": "101011100100100101101010100100100100001110111010000001001110011101100010112121111111211222211212121111211221211222221111112121111111211112211111111111111111111111", "positions_angstrom": [[3.257, 0.352, 12.233], [4.858, 1.587, 7.509], [4.809, 6.627, 9.387], [4.294, 5.002, 6.588], [9.665, 10.192, 13.699], [3.864, 1.671, 11.489], [3.512, 4.258, 13.417], [9.667, 4.363, 5.992], [8.791, 8.791, 8.135], [3.518, 3.027, 12.297], [9.619, 6.216, 7.655], [8.195, 3.984, 6.613], [3.861, 5.556, 10.126], [8.882, 0.385, 5.041], [7.023, 5.058, 6.257], [9.621, 3.532, 10.55], [2.601, 3.229, 5.776], [5.469, 1.453, 11.579], [8.537, 5.853, 16.138], [2.325, 1.642, 5.877], [3.553, 9.74, 17.791], [7.65, 1.052, 5.887], [1.472, 4.677, 10.906], [9.894, 7.629, 8.392], [8.021, 1.278, 11.685], [5.708, 5.776, 6.845], [1.197, 8.036, 6.116], [9.861, 5.713, 12.03], [0.794, 8.129, 7.713], [0.125, 5.529, 6.562], [5.516, 7.532, 10.508], [8.999, 10.402, 8.141], [2.305, 1.253, 7.48], [2.126, 7.355, 11.006], [0.942, 1.291, 5.134], [7.701, 0.554, 7.439], [5.988, 5.991, 8.432], [3.509, 1.893, 8.387], [7.136, 9.517, 10.683], [7.832, 7.334, 11.893], [2.598, 5.867, 11.137], [0.524, 9.231, 5.264], [6.54, 8.24, 11.51], [6.837, 2.348, 11.711], [9.354, 9.662, 12.131], [8.339, 3.732, 8.21], [0.082, 4.292, 11.633], [3.242, 3.494, 8.396], [4.696, 9.592, 6.953], [5.389, 7.23, 6.183], [7.774, 2.646, 5.834], [4.857, 0.524, 6.252], [4.173, 8.086, 6.86], [8.124, 5.592, 10.034], [3.883, 7.493, 8.354], [3.593, 0.827, 5.268], [8.262, 4.01, 9.78], [5.812, 8.642, 12.886], [8.942, 6.564, 11.017], [1.544, 5.079, 7.222], [6.196, 0.616, 5.353], [0.394, 9.285, 14.112], [3.422, 1.471, 9.939], [9.878, 7.497, 10.03], [0.556, 6.672, 5.495], [9.291, 0.266, 9.69], [3.107, 5.618, 12.674], [10.387, 0.167, 5.621], [2.803, 8.039, 6.0], [2.924, 4.26, 6.991], [8.43, 10.412, 11.023], [10.269, 0.291, 7.231], [5.136, 2.778, 20.663], [8.436, 1.062, 21.22], [6.157, 4.556, 22.136], [2.026, 5.84, 18.163], [1.882, 6.303, 23.112], [5.008, 6.301, 20.572], [4.936, 2.955, 16.564], [1.17, 6.539, 19.75], [5.979, 2.993, 14.843], [5.706, 9.755, 18.149], [10.19, 1.197, 13.332], [8.649, 8.119, 21.15], [9.568, 1.054, 22.89], [2.692, 1.183, 19.558], [2.657, 9.76, 21.225], [6.156, 1.056, 22.143], [8.354, 2.804, 23.237], [3.212, 8.054, 23.074], [7.045, 6.308, 21.517], [4.966, 4.528, 14.098], [7.355, 9.42, 19.353], [1.883, 9.8, 23.116], [4.115, 8.056, 21.256], [7.046, 2.805, 21.518], [1.876, 3.061, 19.357], [8.352, 6.298, 23.233], [9.833, 6.08, 18.94], [0.385, 6.24, 15.971], [9.347, 3.86, 17.219], [0.74, 4.493, 20.16], [9.569, 4.554, 22.877], [6.763, 9.897, 16.41], [1.913, 4.915, 16.259], [3.208, 1.052, 23.063], [0.131, 2.796, 22.174], [1.048, 0.217, 17.442], [7.046, 9.806, 21.521], [8.554, 4.553, 21.177], [3.721, 4.21, 19.231], [8.351, 9.8, 23.243], [0.13, 6.302, 22.177], [0.13, 9.8, 22.185], [6.155, 8.056, 22.144], [0.843, 4.549, 23.95], [4.195, 4.541, 21.322], [4.104, 1.039, 21.215], [4.182, 6.289, 18.252], [9.301, 4.148, 19.308], [5.53, 3.224, 18.47], [7.473, 6.507, 19.603], [9.568, 8.054, 22.886], [8.77, 7.9, 19.052], [3.21, 4.556, 23.062], [5.353, 1.193, 18.458], [2.606, 6.207, 21.278], [5.059, 9.777, 20.538], [0.418, 8.435, 19.36], [7.384, 3.233, 19.408], [4.615, 10.107, 13.555], [8.71, 0.768, 16.657], [0.842, 1.054, 23.959], [10.336, 1.798, 17.056], [9.392, 7.875, 16.996], [5.183, 1.195, 14.506], [1.804, 3.141, 17.313], [1.881, 2.801, 23.11], [0.841, 8.049, 23.957], [3.023, 7.846, 19.471], [2.08, 9.788, 19.073], [5.717, 5.139, 17.782], [3.414, 9.467, 14.821], [2.746, 2.891, 21.308], [3.333, 1.2, 16.36], [1.565, 8.507, 15.98], [0.037, 2.405, 13.868], [5.995, 6.483, 15.649], [9.645, 6.68, 16.415], [0.201, 2.528, 15.204], [7.506, 3.823, 15.75], [8.493, 4.482, 16.346], [5.362, 7.784, 17.714], [3.52, 6.119, 16.266], [7.924, 10.419, 15.926], [6.982, 3.095, 13.083], [0.255, 3.453, 12.994], [8.313, 10.13, 14.604], [6.959, 3.268, 10.383], [2.527, 3.914, 14.639], [1.334, 9.297, 11.703], [10.398, 2.398, 19.021]]}, "structure_after_r2SCAN": {"cell_angstrom": [10.5, 10.5, 29.0], "elements": "O O Si O Si Si Si O O O O Si O O O O O O O Si O Si O Si O Si Si O O Si O Si O O O O O Si O O Si O Si Si O O Si O O O O Si Si O O O Si O Si O O O O O O O O Si O Si Si O O O O O Hf O O Hf Hf Hf O O Hf O O O O O Hf O O Hf Hf Hf Hf O O O O O Hf O Hf O O O Hf O O O O O O O Hf Hf Hf Hf Hf O Hf Hf O O O O O O Hf O O Hf O O O Hf O O Hf O O O Sr Sr B Sr B O O B O O B O O O O O Sr O", "tags": "101011100100100101101010100100100100001110111010000001001110011101100010112121111111211222211212121111211221211222221111112121111111211112211111111111111111111111", "positions_angstrom": [[3.348, 0.478, 12.304], [4.858, 1.587, 7.509], [4.834, 6.652, 9.39], [4.294, 5.002, 6.588], [9.936, 10.184, 13.63], [3.97, 1.746, 11.494], [3.717, 4.375, 13.366], [9.667, 4.363, 5.992], [8.791, 8.791, 8.135], [3.683, 3.151, 12.232], [9.619, 6.216, 7.655], [8.195, 3.984, 6.613], [3.922, 5.554, 10.121], [8.882, 0.385, 5.041], [7.023, 5.058, 6.257], [9.705, 3.53, 10.537], [2.601, 3.229, 5.776], [5.568, 1.452, 11.642], [8.921, 5.932, 16.13], [2.325, 1.642, 5.877], [3.969, 9.837, 17.842], [7.65, 1.052, 5.887], [1.537, 4.704, 10.901], [9.894, 7.629, 8.392], [8.102, 1.197, 11.801], [5.708, 5.776, 6.845], [1.197, 8.036, 6.116], [9.9, 5.698, 12.033], [0.794, 8.129, 7.713], [0.125, 5.529, 6.562], [5.542, 7.58, 10.498], [8.999, 10.402, 8.141], [2.305, 1.253, 7.48], [2.165, 7.37, 10.911], [0.942, 1.291, 5.134], [7.701, 0.554, 7.439], [5.988, 5.991, 8.432], [3.509, 1.893, 8.387], [7.258, 9.49, 10.664], [7.852, 7.31, 11.911], [2.653, 5.897, 11.111], [0.524, 9.231, 5.264], [6.595, 8.257, 11.5], [6.966, 2.32, 11.73], [9.534, 9.638, 12.085], [8.339, 3.732, 8.21], [0.157, 4.3, 11.632], [3.242, 3.494, 8.396], [4.696, 9.592, 6.953], [5.389, 7.23, 6.183], [7.774, 2.646, 5.834], [4.857, 0.524, 6.252], [4.173, 8.086, 6.86], [8.12, 5.541, 10.082], [3.883, 7.493, 8.354], [3.593, 0.827, 5.268], [8.322, 3.974, 9.786], [5.888, 8.739, 12.861], [8.958, 6.534, 11.03], [1.544, 5.079, 7.222], [6.196, 0.616, 5.353], [0.671, 9.261, 13.989], [3.506, 1.484, 9.95], [9.869, 7.466, 10.021], [0.556, 6.672, 5.495], [9.32, 0.304, 9.674], [3.207, 5.714, 12.642], [10.387, 0.167, 5.621], [2.803, 8.039, 6.0], [2.924, 4.26, 6.991], [8.541, 10.387, 11.039], [10.269, 0.291, 7.231], [5.559, 2.869, 20.64], [8.865, 1.162, 21.213], [6.578, 4.659, 22.129], [2.441, 5.924, 18.189], [2.303, 6.405, 23.105], [5.429, 6.403, 20.576], [5.242, 3.197, 16.543], [1.577, 6.632, 19.764], [6.239, 3.164, 14.809], [6.116, 9.848, 18.182], [10.469, 1.178, 13.232], [9.079, 8.216, 21.144], [9.988, 1.156, 22.883], [3.121, 1.296, 19.53], [3.087, 9.876, 21.225], [6.577, 1.158, 22.136], [8.774, 2.906, 23.23], [3.633, 8.157, 23.067], [7.466, 6.411, 21.51], [5.194, 4.649, 13.985], [7.783, 9.535, 19.369], [2.304, 9.902, 23.109], [4.54, 8.16, 21.257], [7.467, 2.907, 21.511], [2.269, 3.161, 19.355], [8.772, 6.401, 23.226], [10.241, 6.18, 18.935], [0.776, 6.316, 15.986], [9.666, 3.911, 17.191], [1.146, 4.597, 20.169], [9.99, 4.657, 22.87], [7.168, 9.912, 16.442], [2.331, 5.028, 16.282], [3.629, 1.154, 23.056], [0.552, 2.898, 22.167], [1.444, 0.309, 17.453], [7.467, 9.908, 21.514], [8.976, 4.653, 21.166], [4.132, 4.301, 19.225], [8.772, 9.902, 23.236], [0.551, 6.404, 22.17], [0.551, 9.902, 22.178], [6.576, 8.158, 22.137], [1.264, 4.652, 23.943], [4.612, 4.642, 21.317], [4.511, 1.153, 21.221], [4.59, 6.388, 18.266], [9.709, 4.242, 19.294], [5.941, 3.343, 18.453], [7.881, 6.634, 19.604], [9.989, 8.157, 22.879], [9.193, 8.008, 19.049], [3.631, 4.658, 23.055], [5.774, 1.318, 18.292], [3.034, 6.298, 21.279], [5.48, 9.894, 20.508], [0.827, 8.532, 19.351], [7.798, 3.323, 19.414], [4.815, 10.289, 13.557], [9.125, 0.775, 16.647], [1.263, 1.157, 23.952], [10.711, 1.863, 17.052], [9.781, 7.959, 16.972], [5.493, 1.336, 14.522], [2.154, 3.244, 17.301], [2.302, 2.904, 23.103], [1.262, 8.151, 23.95], [3.43, 7.938, 19.492], [2.493, 9.888, 19.082], [6.162, 5.261, 17.83], [3.689, 9.683, 14.898], [3.166, 2.983, 21.303], [3.755, 1.307, 16.456], [1.8, 8.67, 15.956], [0.287, 2.376, 13.82], [6.39, 6.655, 15.662], [10.029, 6.75, 16.407], [0.516, 2.447, 15.15], [7.848, 3.936, 15.658], [8.84, 4.554, 16.303], [5.746, 7.896, 17.72], [3.965, 6.175, 16.282], [8.31, 10.44, 15.934], [7.176, 3.203, 13.007], [0.392, 3.47, 12.986], [8.642, 10.137, 14.602], [7.064, 3.127, 10.334], [2.78, 4.018, 14.62], [1.53, 9.381, 11.588], [10.801, 2.499, 19.022]]}, "run_times": ["melt and quench of 2 cells with the learned potential PET-MAD, 64 runs (162 atoms): 2,868 to 6,389 s each on 4 vCPUs (AMD EPYC).", "r²SCAN relaxation, 128 runs (162 atoms): 114 to 1,656 s each on 16 vCPUs (AMD EPYC, Intel Xeon).", "HSE06 single point, 4 runs (162 atoms): 556 to 766 s each on 16 vCPUs (AMD EPYC, Intel Xeon)."]}